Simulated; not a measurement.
{"formula": "ThNi", "space_group": "Pnma", "property": "electric field gradients and quadrupole couplings", "method": {"name": "r²SCAN", "program": "our DFT code", "known_error": "In our tests on 74 crystals, none a known magnet or with a U, 83 quadrupole couplings lay typically 10% from the measured ones, but small ones can be far off, and in four salts with nearly degenerate d orbitals Fe's Mössbauer splittings were mostly 1.6 to 3 times too large."}, "notes": ["The gradients are for atoms at rest. Vzz is the tensor's principal value of largest size. A coupling is the size of eQVzz/h, for the isotope's tabulated quadrupole moment Q (Stone, IAEA, INDC(NDS)-0833, 2021). A site's number counts its element's sites in the structure's order.", "Spin–orbit coupling is left out, which can move the gradients at and beside Th. In our tests it moved some heavy elements' by next to nothing, and Bi's in Bi₂Se₃ by over half.", "We haven't compared a gradient at Th1 and Th2 with measurement, so the known error doesn't cover it.", "The gradients are those of the magnetic state, whose order, uneven filling of the orbitals or slight distortion can give a site a gradient or an asymmetry that the structure's symmetry forbids. Where it makes a site's atoms differ, the largest is given. An NQR line leaves out the hyperfine field of that order, which would split it."], "caution": "Some of these results are doubtful; see the notes after them.", "values": {"sites": {"Th1": {"Vzz_1e21_V_per_m2": -12.1, "asymmetry": 0.88, "isotope": "229Th", "quadrupole_coupling_size_MHz": 914, "highest_NQR_line_MHz": 246}, "Th2": {"Vzz_1e21_V_per_m2": 22.7, "asymmetry": 0.02, "isotope": "229Th", "quadrupole_coupling_size_MHz": 1705, "highest_NQR_line_MHz": 512}, "Ni1": {"Vzz_1e21_V_per_m2": 5.19, "asymmetry": 0.09, "Vzz_axis": "at 89° to its shortest bond (to Ni)", "isotope": "61Ni", "quadrupole_coupling_size_MHz": 20.3, "highest_NQR_line_MHz": 10.2}, "Ni2": {"Vzz_1e21_V_per_m2": 4.72, "asymmetry": 0.31, "Vzz_axis": "at 89° to its shortest bond (to Ni)", "isotope": "61Ni", "quadrupole_coupling_size_MHz": 18.5, "highest_NQR_line_MHz": 9.4}}}, "structure": {"cell": {"a": 14.01, "b": 4.272, "c": 5.728}, "sites": [["Th", "4c", 0.0338, 0.25, 0.2474], ["Th", "4c", 0.2838, 0.25, 0.0503], ["Ni", "4c", 0.1044, 0.25, 0.7666], ["Ni", "4c", 0.3554, 0.25, 0.5412]], "relaxed_in": "r²SCAN", "starting_structure": "a measured one from the Crystallography Open Database"}, "ground_state": {"method": "r²SCAN", "program": "our DFT code", "energy_above_hull_meV_per_atom": 0, "magnetic_order": "ferromagnetic", "kind_of_order_is_decided_in_this_method": false}, "notes_on_the_results": {"notes": ["By Löwdin's projections, Ni1's d orbitals hold 8.80 electrons, and dxy + dx²−y² − (dxz + dyz)/2 − dz² is −0.02, with z along the axis of Vzz; Ni2's d orbitals hold 8.80 electrons, and dxy + dx²−y² − (dxz + dyz)/2 − dz² is −0.02, with z along the axis of Vzz. These counts move charge from anions to cations, so they compare only between sites with like neighbours, and to about 0.03 electron. A positive imbalance makes Vzz more positive, but uneven p orbitals, which aren't counted, often outweigh it.", "The gradient at Ni1 and Ni2 is less sure than the known error says. In our repeats of gradients over 0.3 × 10²¹ V/m² that passed our other checks, our DFT code's and VASP's sizes differed by over a quarter at 17 of 48 sites of Ni and 12 of 44 of Ir, against 4% of all others.", "At Th1 and Th2, a coarser mesh of k-points may change the gradient by up to a quarter, or by 0.04 × 10²¹ V/m² where it is small.", "Where the asymmetry is near 1, Vzz's sign and axis say little.", "The remaining notes are on the crystal's structure and ground state.", "The magnetic order is undecided, since the lowest states are too close to rank with confidence. DFT often gives a metal weak moments that the real one lacks, so this one's may not be real."]}, "run_times": {"this_property": ["Our DFT code, r²SCAN single point with electric field gradients, 2 runs (16 atoms, spin-polarised): 75 s (288 k-points) and 2.5 min (528 k-points) on 16 vCPUs (AMD EPYC).", "Our DFT code, r²SCAN single point (16 atoms, 288 k-points, spin-polarised): 1.9 min on 16 vCPUs (AMD EPYC).", "Together these used 90 vCPU-minutes."]}}